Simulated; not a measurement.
{"series": "A free film of tetragonal (P4₂/nmc) HfO2 with (110) faces, 6 layers of cations thick, at its crystal's own lattice, bare", "what_changes": "the cell, in which a larger one allows more reconstructions", "about": "These values are gathered from the members' own records, and the series may have further members that aren't given here. A pair of members is compared in the methods that have both. The methods disagree on it if two put it in opposite orders, each by more than any stated margin, and it's otherwise too close to tell if one is within that margin. Signs are counted likewise. A percentage is null where the mean size is within the margin. Agreement between methods doesn't show that they're right.", "quantities": [{"quantity": "the mean surface energy of its two faces, in J/m²", "methods_and_checks": ["Single points, in VASP unless another code is named, on r²SCAN+rVV10 structures that the learned potential PET-MAD searched, at 0 K with static nuclei. One-shot HSE06 is HSE06's energy and levels on r²SCAN+rVV10's orbitals, without self-consistency. r²SCAN+rVV10's bare surface energies, as means over Wulff shapes, against 17 measured on oxides, nearly all by calorimetry on powders: 28% off on average (our mark is 25%), and 7 are too large in size; the changes between them are 79% off (mark 50%), and 37 of 49 go the right way. This missed our marks. The measurements disagree too: monoclinic ZrO2 has 3.45 J/m² by its heat of solution (Radha et al., 2009), and 1.93 by that of adsorbing water (Drazin and Castro, 2015). r²SCAN+rVV10's shifts of the outer atoms, against 18 from diffraction on TiO2, Al2O3, MgO and ZnO: 64% off on average (our mark is 40%), and 12 are too large in size; 16 of 18 have the right sign. This missed our marks. A search with twice the effort, from another seed, found a lower form, by over 0.02 J/m², in 0 of 40 bare films that keep their phase. The largest gain was 0.00 J/m², or 0% of their mean surface energy. The records give the forms so found, but a film with no such start may have missed as much."], "members": [{"member": "1×1", "note": "It keeps its phase only while its symmetry is held.", "r²SCAN+rVV10": 2.286, "r²SCAN": 2.0, "PBEsol": 1.924, "LDA": 2.254, "one-shot HSE06": 1.866, "HSE06": 1.862}, {"member": "1×2", "note": "It keeps its phase only while its symmetry is held.", "r²SCAN+rVV10": 2.204, "r²SCAN": 1.925, "PBEsol": 1.814, "LDA": 2.09, "one-shot HSE06": 1.763, "HSE06": 1.76}, {"member": "2×1", "note": "It keeps its phase only while its symmetry is held.", "r²SCAN+rVV10": 2.286, "r²SCAN": 2.0, "PBEsol": 1.924, "LDA": 2.255, "one-shot HSE06": 1.865, "HSE06": 1.862}], "agreement": {"margin": 0.02, "all methods": {"on_each_member's_sign": {"agree": 3, "disagree": 0}, "on_each_pair's_order": {"agree": 2, "disagree": 0, "too_close_to_tell": 1}}, "r²SCAN against r²SCAN+rVV10": {"on_each_member's_sign": {"agree": 3, "disagree": 0}, "on_each_pair's_order": {"agree": 2, "disagree": 0, "too_close_to_tell": 1}, "mean_difference": -0.284, "mean_absolute_difference_as_percent_of_the_mean_size": 12.6, "mean_absolute_difference_in_changes_between_members_as_percent_of_their_mean_size": 8.5}, "PBEsol against r²SCAN+rVV10": {"on_each_member's_sign": {"agree": 3, "disagree": 0}, "on_each_pair's_order": {"agree": 2, "disagree": 0, "too_close_to_tell": 1}, "mean_difference": -0.371, "mean_absolute_difference_as_percent_of_the_mean_size": 16.4, "mean_absolute_difference_in_changes_between_members_as_percent_of_their_mean_size": 34.1}, "LDA against r²SCAN+rVV10": {"on_each_member's_sign": {"agree": 3, "disagree": 0}, "on_each_pair's_order": {"agree": 2, "disagree": 0, "too_close_to_tell": 1}, "mean_difference": -0.059, "mean_absolute_difference_as_percent_of_the_mean_size": 2.6, "mean_absolute_difference_in_changes_between_members_as_percent_of_their_mean_size": 101.2}, "one-shot HSE06 against r²SCAN+rVV10": {"on_each_member's_sign": {"agree": 3, "disagree": 0}, "on_each_pair's_order": {"agree": 2, "disagree": 0, "too_close_to_tell": 1}, "mean_difference": -0.427, "mean_absolute_difference_as_percent_of_the_mean_size": 18.9, "mean_absolute_difference_in_changes_between_members_as_percent_of_their_mean_size": 25.6}, "HSE06 against r²SCAN+rVV10": {"on_each_member's_sign": {"agree": 3, "disagree": 0}, "on_each_pair's_order": {"agree": 2, "disagree": 0, "too_close_to_tell": 1}, "mean_difference": -0.431, "mean_absolute_difference_as_percent_of_the_mean_size": 19.1, "mean_absolute_difference_in_changes_between_members_as_percent_of_their_mean_size": 24.4}}}, {"quantity": "the film's energy over the compound's usual crystal, in meV per cation", "methods_and_checks": ["Single points, in VASP unless another code is named, on r²SCAN+rVV10 structures that the learned potential PET-MAD searched, at 0 K with static nuclei. One-shot HSE06 is HSE06's energy and levels on r²SCAN+rVV10's orbitals, without self-consistency. r²SCAN+rVV10's bare surface energies, as means over Wulff shapes, against 17 measured on oxides, nearly all by calorimetry on powders: 28% off on average (our mark is 25%), and 7 are too large in size; the changes between them are 79% off (mark 50%), and 37 of 49 go the right way. This missed our marks. The measurements disagree too: monoclinic ZrO2 has 3.45 J/m² by its heat of solution (Radha et al., 2009), and 1.93 by that of adsorbing water (Drazin and Castro, 2015). r²SCAN+rVV10's shifts of the outer atoms, against 18 from diffraction on TiO2, Al2O3, MgO and ZnO: 64% off on average (our mark is 40%), and 12 are too large in size; 16 of 18 have the right sign. This missed our marks. A search with twice the effort, from another seed, found a lower form, by over 0.02 J/m², in 0 of 40 bare films that keep their phase. The largest gain was 0.00 J/m², or 0% of their mean surface energy. The records give the forms so found, but a film with no such start may have missed as much."], "members": [{"member": "1×1", "note": "It keeps its phase only while its symmetry is held.", "r²SCAN+rVV10": 746.0, "r²SCAN": 688.5, "PBEsol": 655.2, "LDA": 724.1, "one-shot HSE06": 660.2, "HSE06": 658.4}, {"member": "1×2", "note": "It keeps its phase only while its symmetry is held.", "r²SCAN+rVV10": 724.0, "r²SCAN": 668.3, "PBEsol": 625.6, "LDA": 679.9, "one-shot HSE06": 632.4, "HSE06": 630.8}, {"member": "2×1", "note": "It keeps its phase only while its symmetry is held.", "r²SCAN+rVV10": 746.0, "r²SCAN": 688.4, "PBEsol": 655.2, "LDA": 724.5, "one-shot HSE06": 660.0, "HSE06": 658.3}], "agreement": {"margin": 3.0, "all methods": {"on_each_member's_sign": {"agree": 3, "disagree": 0}, "on_each_pair's_order": {"agree": 2, "disagree": 0, "too_close_to_tell": 1}}, "r²SCAN against r²SCAN+rVV10": {"on_each_member's_sign": {"agree": 3, "disagree": 0}, "on_each_pair's_order": {"agree": 2, "disagree": 0, "too_close_to_tell": 1}, "mean_difference": -56.9, "mean_absolute_difference_as_percent_of_the_mean_size": 7.7, "mean_absolute_difference_in_changes_between_members_as_percent_of_their_mean_size": 8.6}, "PBEsol against r²SCAN+rVV10": {"on_each_member's_sign": {"agree": 3, "disagree": 0}, "on_each_pair's_order": {"agree": 2, "disagree": 0, "too_close_to_tell": 1}, "mean_difference": -93.3, "mean_absolute_difference_as_percent_of_the_mean_size": 12.6, "mean_absolute_difference_in_changes_between_members_as_percent_of_their_mean_size": 34.5}, "LDA against r²SCAN+rVV10": {"on_each_member's_sign": {"agree": 3, "disagree": 0}, "on_each_pair's_order": {"agree": 2, "disagree": 0, "too_close_to_tell": 1}, "mean_difference": -29.2, "mean_absolute_difference_as_percent_of_the_mean_size": 3.9, "mean_absolute_difference_in_changes_between_members_as_percent_of_their_mean_size": 102.7}, "one-shot HSE06 against r²SCAN+rVV10": {"on_each_member's_sign": {"agree": 3, "disagree": 0}, "on_each_pair's_order": {"agree": 2, "disagree": 0, "too_close_to_tell": 1}, "mean_difference": -87.8, "mean_absolute_difference_as_percent_of_the_mean_size": 11.9, "mean_absolute_difference_in_changes_between_members_as_percent_of_their_mean_size": 26.4}, "HSE06 against r²SCAN+rVV10": {"on_each_member's_sign": {"agree": 3, "disagree": 0}, "on_each_pair's_order": {"agree": 2, "disagree": 0, "too_close_to_tell": 1}, "mean_difference": -89.5, "mean_absolute_difference_as_percent_of_the_mean_size": 12.1, "mean_absolute_difference_in_changes_between_members_as_percent_of_their_mean_size": 25.5}}}, {"quantity": "the film's gap, in eV", "methods_and_checks": ["Single points, in VASP unless another code is named, on r²SCAN+rVV10 structures that the learned potential PET-MAD searched, at 0 K with static nuclei. One-shot HSE06 is HSE06's energy and levels on r²SCAN+rVV10's orbitals, without self-consistency. The crystals' ionisation energies in HSE06, one-shot or self-consistent, against 9 from photoemission on oxides and GaN: 7% off on average (our mark is 10%), and 3 are too large in size; the changes between them are 71% off (mark 50%), and 24 of 27 go the right way. This missed our marks. A search with twice the effort, from another seed, found a lower form, by over 0.02 J/m², in 0 of 40 bare films that keep their phase. The largest gain was 0.00 J/m², or 0% of their mean surface energy. The records give the forms so found, but a film with no such start may have missed as much. One-shot gaps are wider than self-consistent ones by 10% in TiO2, 32% in CeO2, and within 5% of them in our other compounds that had both."], "members": [{"member": "1×1", "note": "It keeps its phase only while its symmetry is held.", "r²SCAN+rVV10": 3.91, "one-shot HSE06": 5.18, "HSE06": 5.05}, {"member": "1×2", "note": "It keeps its phase only while its symmetry is held.", "r²SCAN+rVV10": 4.25, "one-shot HSE06": 5.44, "HSE06": 5.31}, {"member": "2×1", "note": "It keeps its phase only while its symmetry is held.", "r²SCAN+rVV10": 3.91, "one-shot HSE06": 5.18, "HSE06": 5.06}], "agreement": {"margin": 0.05, "all methods": {"on_each_member's_sign": {"agree": 3, "disagree": 0}, "on_each_pair's_order": {"agree": 2, "disagree": 0, "too_close_to_tell": 1}}, "one-shot HSE06 against r²SCAN+rVV10": {"on_each_member's_sign": {"agree": 3, "disagree": 0}, "on_each_pair's_order": {"agree": 2, "disagree": 0, "too_close_to_tell": 1}, "mean_difference": 1.24, "mean_absolute_difference_as_percent_of_the_mean_size": 30.9, "mean_absolute_difference_in_changes_between_members_as_percent_of_their_mean_size": 23.5}, "HSE06 against r²SCAN+rVV10": {"on_each_member's_sign": {"agree": 3, "disagree": 0}, "on_each_pair's_order": {"agree": 2, "disagree": 0, "too_close_to_tell": 1}, "mean_difference": 1.12, "mean_absolute_difference_as_percent_of_the_mean_size": 27.8, "mean_absolute_difference_in_changes_between_members_as_percent_of_their_mean_size": 26.5}}}, {"quantity": "the crystal's ionisation energy through the film's faces, as their mean, in eV", "methods_and_checks": ["Single points, in VASP unless another code is named, on r²SCAN+rVV10 structures that the learned potential PET-MAD searched, at 0 K with static nuclei. One-shot HSE06 is HSE06's energy and levels on r²SCAN+rVV10's orbitals, without self-consistency. The crystals' ionisation energies in HSE06, one-shot or self-consistent, against 9 from photoemission on oxides and GaN: 7% off on average (our mark is 10%), and 3 are too large in size; the changes between them are 71% off (mark 50%), and 24 of 27 go the right way. This missed our marks. A search with twice the effort, from another seed, found a lower form, by over 0.02 J/m², in 0 of 40 bare films that keep their phase. The largest gain was 0.00 J/m², or 0% of their mean surface energy. The records give the forms so found, but a film with no such start may have missed as much. One-shot gaps are wider than self-consistent ones by 10% in TiO2, 32% in CeO2, and within 5% of them in our other compounds that had both."], "members": [{"member": "1×1", "note": "It keeps its phase only while its symmetry is held.", "r²SCAN+rVV10": 8.3, "one-shot HSE06": 9.01, "HSE06": 9.04}, {"member": "1×2", "note": "It keeps its phase only while its symmetry is held.", "r²SCAN+rVV10": 8.57, "one-shot HSE06": 9.29, "HSE06": 9.31}, {"member": "2×1", "note": "It keeps its phase only while its symmetry is held.", "r²SCAN+rVV10": 8.3, "one-shot HSE06": 9.02, "HSE06": 9.04}], "agreement": {"margin": 0.05, "all methods": {"on_each_member's_sign": {"agree": 3, "disagree": 0}, "on_each_pair's_order": {"agree": 2, "disagree": 0, "too_close_to_tell": 1}}, "one-shot HSE06 against r²SCAN+rVV10": {"on_each_member's_sign": {"agree": 3, "disagree": 0}, "on_each_pair's_order": {"agree": 2, "disagree": 0, "too_close_to_tell": 1}, "mean_difference": 0.717, "mean_absolute_difference_as_percent_of_the_mean_size": 8.5, "mean_absolute_difference_in_changes_between_members_as_percent_of_their_mean_size": 3.7}, "HSE06 against r²SCAN+rVV10": {"on_each_member's_sign": {"agree": 3, "disagree": 0}, "on_each_pair's_order": {"agree": 2, "disagree": 0, "too_close_to_tell": 1}, "mean_difference": 0.74, "mean_absolute_difference_as_percent_of_the_mean_size": 8.8, "mean_absolute_difference_in_changes_between_members_as_percent_of_their_mean_size": 0.0}}}, {"quantity": "the mean surface stress, in N/m", "methods_and_checks": ["Single points, in VASP unless another code is named, on r²SCAN+rVV10 structures that the learned potential PET-MAD searched, at 0 K with static nuclei. One-shot HSE06 is HSE06's energy and levels on r²SCAN+rVV10's orbitals, without self-consistency. It hasn't been checked against measurements. A search with twice the effort, from another seed, found a lower form, by over 0.02 J/m², in 0 of 40 bare films that keep their phase. The largest gain was 0.00 J/m², or 0% of their mean surface energy. The records give the forms so found, but a film with no such start may have missed as much."], "members": [{"member": "1×1", "note": "It keeps its phase only while its symmetry is held.", "r²SCAN+rVV10": 5.54}, {"member": "1×2", "note": "It keeps its phase only while its symmetry is held.", "r²SCAN+rVV10": 0.38}, {"member": "2×1", "note": "It keeps its phase only while its symmetry is held.", "r²SCAN+rVV10": 5.56}]}]}